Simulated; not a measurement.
{"formula": "V2Mo4Ga3C3", "space_group": "C2/c", "property": "electric field gradients and quadrupole couplings", "method": {"name": "r²SCAN", "program": "dft", "known_error": "In our tests on 74 crystals, 83 quadrupole couplings of various elements lay typically 10% from the measured ones, and within 25% four times in five, though small ones can be far off."}, "notes": ["The gradients are for atoms at rest. Vzz is the tensor's principal value of largest size. A coupling is the size of eQVzz/h, for the isotope's tabulated quadrupole moment Q (Stone, IAEA, INDC(NDS)-0833, 2021). A site's number counts its element's sites in the structure's order."], "values": {"sites": {"V": {"Vzz_1e21_V_per_m2": 1.16, "asymmetry": 0.08, "isotope": "51V", "quadrupole_coupling_size_MHz": 1.46, "highest_NQR_line_MHz": 0.313}, "Mo1": {"Vzz_1e21_V_per_m2": 2.12, "asymmetry": 0.37, "isotope": "95Mo", "quadrupole_coupling_size_MHz": 1.13, "highest_NQR_line_MHz": 0.331}, "Mo2": {"Vzz_1e21_V_per_m2": 2.02, "asymmetry": 0.36, "isotope": "95Mo", "quadrupole_coupling_size_MHz": 1.08, "highest_NQR_line_MHz": 0.315}, "Ga1": {"Vzz_1e21_V_per_m2": -12.1, "asymmetry": 0.01, "Vzz_axis": "at 38° to its shortest bond (to V)", "isotope": "69Ga", "quadrupole_coupling_size_MHz": 49.9, "highest_NQR_line_MHz": 25.0}, "Ga2": {"Vzz_1e21_V_per_m2": -12.2, "asymmetry": 0.01, "Vzz_axis": "at 38° to its shortest bond (to V)", "isotope": "69Ga", "quadrupole_coupling_size_MHz": 50.3, "highest_NQR_line_MHz": 25.1}, "C1": {"Vzz_1e21_V_per_m2": -0.3, "asymmetry": 0.17}, "C2": {"Vzz_1e21_V_per_m2": 0.18, "asymmetry": 0.1}}}, "structure": {"cell": {"a": 9.049, "b": 5.228, "c": 13.259, "beta": 103.11}, "sites": [["V", "8f", 0.057, 0.085, 0.9153], ["Mo", "8f", 0.1136, 0.421, 0.0901], ["Mo", "8f", 0.2178, 0.4147, 0.4097], ["Ga", "4e", 0, 0.5973, 0.25], ["Ga", "8f", 0.1599, 0.0768, 0.2492], ["C", "4c", 0.25, 0.25, 0], ["C", "8f", 0.0792, 0.2379, 0.5]], "relaxed_in": "r²SCAN", "starting_structure": "a calculated one from the Open Quantum Materials Database"}, "ground_state": {"method": "r²SCAN", "program": "dft", "energy_above_hull_meV_per_atom": 40, "magnetic_order": "none"}, "notes_on_the_results": {"notes": ["By Löwdin's projections, Ga1's p orbital along the axis of Vzz holds 0.96 electrons, and the two across it 0.66 each on average; Ga2's p orbital along the axis of Vzz holds 0.96 electrons, and the two across it 0.65 each on average. These counts move charge from anions to cations, so they compare only between sites with like neighbours, and to about 0.03 electron. In our tests such counts followed large changes of a gradient, but not always those of about 10%.", "At V, Mo1, Mo2, C1 and C2, a coarser mesh of k-points may change the gradient by up to a quarter, or by 0.04 × 10²¹ V/m² where it is small."]}, "run_times": {"this_property": ["r²SCAN single point with electric field gradients, 2 runs (24 atoms): 28 s (297 k-points) and 46 s (676 k-points) on 16 vCPUs (AMD EPYC).", "r²SCAN single point (24 atoms, 297 k-points): 52 s on 16 vCPUs (Intel Xeon).", "Together these used 34 vCPU-minutes."]}}